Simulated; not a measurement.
{"formula": "TiSnO3", "space_group": "P2_1/m", "property": "point defect", "of": {"defect": "V on Ti's site"}, "method": {"name": "r²SCAN+rVV10 supercell at one k-point, searched from several starting structures in PBEsol, relaxed in VASP, given its energies by single points in our DFT code, corrected for its size, and set against HSE06's band edges", "program": "VASP 6.6.1 for the supercells' structures, with our DFT code for their energies, our DFT code for the band edges and the permittivity, and pydefect 0.10.1 for the correction", "known_error": "Twenty-nine levels of Ti to Cu, nearly all in tetrahedral semiconductors, were 0.2 eV from measured ones on average, but both in gaps of over 3.5 eV were 0.8 too high; formation energies were 0.5 eV off for Schottky and Frenkel pairs, nearly all in halides, and a like calculation of neutral oxygen vacancies was 0.8 eV off. All those tests but the oxygen vacancies' had VASP's energies for the supercells, and not our DFT code's. The cells weren't relaxed again in our DFT code, which would usually change the energies only slightly. A capture's relaxation and emission peak are more sensitive to that."}, "notes": ["Charges from +1 to −3 were calculated, in a supercell of 60 atoms whose images lie 9.6 Å apart. There, at one mean-value k-point, away from Γ, VASP relaxed 27 defect structures with PBEsol, and then, with r²SCAN+rVV10, the best at each charge that the defect held. A relaxation stops, often at its first step in the second functional, once it is predicted to gain under 4 meV more in the first or 8 meV in the second, and that gain is counted. One that runs out of steps may have up to 50 meV left. The size correction (after Kumagai and Oba) uses a static permittivity of 11 to 38 by axis.", "The remaining notes are on the crystal's structure and ground state.", "The gap in r²SCAN+rVV10 is typically 20 to 30% too narrow, by our tests."], "caution": "Some of these results are doubtful; see the notes after them.", "structure": {"cell": {"a": 6.151, "b": 3.658, "c": 6.702, "beta": 111.4}, "sites": [["Ti", "2e", 0.0178, 0.25, 0.1936], ["Sn", "2e", 0.4196, 0.25, 0.7225], ["O", "2e", 0.0532, 0.25, 0.902], ["O", "2e", 0.3091, 0.25, 0.3865], ["O", "2e", 0.8059, 0.25, 0.3269]], "relaxed_in": "r²SCAN+rVV10", "starting_structure": "a calculated one from the Alexandria database"}, "values": {"host_band_gap_eV": 3.09, "stable_charges": [1, 0, -1, -3], "further_charges_may_be_stable": true, "transition_levels": [{"charges": "+1/0", "above_valence_band_eV": 1.06, "below_conduction_band_eV": 2.03}, {"charges": "0/-1", "above_valence_band_eV": 2.0, "below_conduction_band_eV": 1.08}, {"charges": "-1/-3", "above_valence_band_eV": 2.65, "below_conduction_band_eV": 0.43}], "formation_energy_with_fermi_level_at_valence_band_top_eV": {"+1": -0.88, "0": 0.18, "-1": 2.18, "-2": 4.86, "-3": 7.49}, "formation_energy_with_fermi_level_in_mid_gap_eV": 0.18, "growth_for_these_energies": {"favours_the_defect": "most", "chemical_potentials_from_elements_at_0_K_eV": {"V": -2.37, "Ti": -4.28}, "in_equilibrium_with": ["the phases into which the crystal would decompose, in its place", "elemental Sn", "solid SnO₂ from the Materials Project", "solid TiO₂ from the Materials Project", "solid V₃O₅ from the Materials Project"]}, "unpaired_electrons": {"+1": 0, "0": 1, "-1": 2, "-3": 2}, "capture_of_a_carrier": {"charge_before": -1, "captures": "hole", "zero_phonon_line_eV": 2.0, "relaxation_energy_eV": null, "mean_phonon_energy_meV": null, "huang_rhys_factor": null, "classical_barrier_to_nonradiative_capture_eV": null, "emission_peak_if_radiative_eV": null, "emission_width_at_300_K_eV": null}}, "ground_state": {"method": "r²SCAN+rVV10", "program": "our DFT code", "energy_above_hull_meV_per_atom": 68, "magnetic_order": "none"}, "notes_on_the_results": {"notes": ["Aligned by the mean electrostatic potential, HSE06's valence-band top lies 0.28 eV below r²SCAN+rVV10's, and its conduction-band bottom 0.60 eV above r²SCAN+rVV10's, whose gap is 2.20 eV with the supercell's settings. These values leave out spin–orbit coupling, which hardly changes the ground state's gap. Unless it is said below, a deep level stays put while those edges move, so its depth changes by that edge's shift.", "The formation energies and levels are from single points in our DFT code with r²SCAN+rVV10, at the same k-point, on the structures that VASP relaxed: the perfect cell's and the defect's at charges of +1, 0, −1, −2 and −3. The elements' energies are our DFT code's too, as the chemical potentials are. The structures, the spins, the orbitals that decide which states count and the relaxation that follows a capture are VASP's. So are r²SCAN's own gap and band edges above, and the energy by which the perfect crystal traps a carrier, which therefore compares only roughly with the energies here.", "The level (−1/−3) takes more than one electron at once, but there the charge −2 lies 0.03 eV higher, so near that a negative U isn't shown.", "At a charge of +1, it has 5 O at 1.70 to 2.01 Å, where Ti had 5 O at 1.79 to 2.04 Å. At a charge of 0, with one unpaired electron and 87% of the atoms' spin on one V, it has 5 O at 1.71 to 1.97 Å, where Ti had 5 O at 1.79 to 2.04 Å. At a charge of −1, with two unpaired electrons and 88% of the atoms' spin on one V, it has 5 O at 1.86 to 2.00 Å, where Ti had 5 O at 1.79 to 2.04 Å. At a charge of −3, with two unpaired electrons and 70% of the atoms' spin on one V, it has 5 O at 1.98 to 2.12 Å, where Ti had 5 O at 1.79 to 2.04 Å.", "These energies put the crystal 68 meV per atom above its competing phases of other formulas, so it is taken as level with them, which narrows the chemical potentials' range or fixes them.", "At a charge of −1 the defect can capture a hole from the valence-band top, which frees 2.00 eV. The energy that the atoms then give to phonons is too sensitive to the small forces that were left on the initial structure, so it isn't given, and nor is what follows from it. Any error in HSE06's gap passes into these energies. Transitions within V's own d or f shells weren't calculated. The hole is taken from its band's edge, though by this method it first traps itself in this crystal, by perhaps 0.30 eV, which would lower the zero-phonon line by as much.", "Where V has a partly filled d or f shell, its levels are less sure, since r²SCAN misplaces such a shell. At a charge of −2 a state with three unpaired electrons lay lowest in PBEsol, but had some of its charge in a band. So the one that was kept, with one unpaired electron, may be an excited state, and that charge more stable than it seems.", "O₂ is taken as no richer than at 1000 K and 1 bar, and all else is at 0 K. With the Fermi level less than 0.88 eV above the valence-band top, or less than 0.91 eV below the conduction-band bottom, its energy is below zero, so it would form until it had pushed the Fermi level back. No growth is in equilibrium with so unstable a crystal. Its own atoms' chemical potentials are on average 0.07 eV higher than those that are used, and one element's may be many times that, which would shift the formation energies, but not the levels.", "The level (−1/−3) lies inside r²SCAN's own conduction band, and would leave the gap if it moved with that edge to HSE06's. By this method, the last electron at a charge of −3 is bound hardly more deeply, if at all, than one that traps itself in the perfect crystal, which gains 0.47 eV with its self-interaction avoided. So it may belong or pass to the host, and that charge may not be stable. Only the nearest neighbours are listed, so longer bonds may be left out. In such a compound of Ti, HSE06's gap may be too wide as well as too narrow, and the levels' depths err with it. The edges' error also passes into the formation energies of charged states, and of those with a shallow or localised carrier.", "The remaining notes are on the crystal's structure and ground state.", "Another structure of this formula, one from the Materials Project in space group R-3, lies 41 meV per atom below the crystal."]}, "run_times": {"this_property": ["Our DFT code, r²SCAN single point, 2 runs (10 atoms): 5 s (80 k-points) and 7 s (270 k-points) on 4 vCPUs (AMD EPYC).", "Our DFT code, r²SCAN single point with band energies, 2 runs (10 atoms, 80 k-points): 5 s (bands at 19 k-points) and 9 s (bands at 138 k-points) on 4 vCPUs (AMD EPYC).", "Our DFT code, HSE06 single point with band energies (10 atoms, 80 k-points, bands at 5 k-points): 61 s on 16 vCPUs (AMD EPYC).", "Our DFT code, r²SCAN single point with band energies (10 atoms, 128 k-points, bands at 4 k-points): 8 s on 4 vCPUs (AMD EPYC).", "Our DFT code, r²SCAN DFPT Γ-point phonons, permittivity and Born charges with their ground state (10 atoms, 96 k-points, further k-points of its own for the field's response): 33 s on 16 vCPUs (Intel Xeon).", "pydefect, finite-size charge corrections, 30 runs: 2 to 4 s each on 4 vCPUs (AMD EPYC), summing to 68 s.", "Our DFT code, r²SCAN+rVV10 single point, 6 runs (60 atoms, 1 k-point): from 79 s to 3.4 min (spin-polarised, charged cell) on 4 vCPUs (Intel Xeon), summing to 12 min.", "Our DFT code, r²SCAN+rVV10 single point with band energies (10 atoms, 128 k-points, bands at 4 k-points): 13 s on 4 vCPUs (Intel Xeon).", "Its runs, timed or not, include those on the perfect crystal, and any on an element, but not those behind its hull of competing phases."]}}